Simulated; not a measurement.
{"formula": "Sn3TeS8", "space_group": "R-3m", "property": "one free layer's structure and bands, and the energy to peel it off the crystal", "method": {"name": "r²SCAN+rVV10, with HSE06 for the gap that is marked so", "program": "dft", "known_error": "In our tests its exfoliation energies lay within the wide scatter of measurements for three crystals and 35% under the one measurement for a fourth, the gaps of 11 monolayers were on average a fifth narrower than tunnelling spectra give on a substrate (which itself narrows them), and the ionisation energies of three dichalcogenides were within 0.15 eV of the usual values on a substrate, so that with the narrow gaps their affinities came out 0.4 to 0.6 eV too large, while wide-gap BN's ionisation energy was 1.5 eV too small. Those tests were all without HSE06."}, "notes": ["The layer's other figures leave out spin–orbit coupling.", "The shortest contact between the crystal's layers is S–S.", "The layer was relaxed with about 14 Å of vacuum between its images, keeping its symmetry, and wasn't tested for distortions or unstable vibrations. Its cell is converged to about 0.3% by its stress, with any steps made between relaxations in fixed cells.", "The space group and the ground state are the bulk crystal's, as are the sizes of the errors in the later notes, though their warnings about the method hold for the layer too.", "The remaining notes are on the crystal's structure and ground state.", "Without spin–orbit coupling, a narrow gap in r²SCAN+rVV10 of a compound of Sb, Te, Hg or Tl can be too wide as well as too narrow."], "caution": "Some of these results are doubtful; see the notes after them.", "values": {"exfoliation_energy_meV_per_Å2": 15.9, "exfoliation_energy_meV_per_atom": 63, "exfoliation_energy_from_a_better_stacking_meV_per_Å2": 16.3, "layer_band_gap_eV": 0.97, "layer_gap_is_direct": false, "layer_least_direct_gap_eV": 1.5, "layer_valence_top_at": "K", "layer_conduction_bottom_at": "Γ", "layer_band_gap_hse06_eV": 1.39, "layer_band_gap_with_spin_orbit_eV": 0.97, "layer_ionisation_energy_eV": 6.11, "layer_electron_affinity_eV": 5.14, "layer_magnetic_order": "none", "layer_thickness_between_outermost_nuclei_Å": 2.99, "layer_strain_when_freed_percent": -0.2, "layer_spacing_in_the_crystal_Å": 6.01, "shortest_contact_between_layers_Å": 3.66}, "structure": {"free_layer": {"layer_group_in_its_standard_setting": "p-3m1", "cell": {"a": 7.383, "b": 7.383, "gamma": 120.0}, "columns": ["element", "x", "y", "height_Å"], "atoms": [["Sn", 0.0, 0.5, 0.0], ["Sn", 0.5, 0.0, 0.0], ["Sn", 0.5, 0.5, 0.0], ["Te", 0.0, 0.0, 0.0], ["S", 0.3446, 0.1723, -1.495], ["S", 0.8277, 0.1723, -1.495], ["S", 0.8277, 0.6553, -1.495], ["S", 0.3333, 0.6667, -1.455], ["S", 0.6667, 0.3333, 1.455], ["S", 0.1723, 0.3447, 1.495], ["S", 0.1723, 0.8277, 1.495], ["S", 0.6553, 0.8277, 1.495]], "relaxed_in": "r²SCAN+rVV10"}, "bulk_crystal": {"cell": {"a": 7.395, "c": 18.018}, "sites": [["Sn", "9d", 0.5, 0, 0.5], ["Te", "3b", 0, 0, 0.5], ["S", "6c", 0, 0, 0.2472], ["S", "18h", 0.1612, 0.8388, 0.0838]], "relaxed_in": "r²SCAN+rVV10", "starting_structure": "a calculated one from the Alexandria database"}}, "ground_state": {"method": "r²SCAN+rVV10", "program": "dft", "energy_above_hull_meV_per_atom": 34, "magnetic_order": "none"}, "notes_on_the_results": {"notes": ["By an estimate from runs of rigid layers, the crystal would gain 0.4 meV/Å² by sliding its layers to another stacking.", "Where the edges lie is less sure than the gap, since other valleys may come close.", "In HSE06, by the DFT code, at the same positions and without spin–orbit coupling, the layer's gap is 1.39 eV, indirect by 0.52 eV. The crystal's gap in HSE06 is 0.97 eV.", "In the DFT code's r²SCAN+rVV10, the layer's gap is 0.97 eV with spin–orbit coupling and 0.97 eV without.", "The remaining notes are on the crystal's structure and ground state.", "The crystal's relaxation began in space group C2/m with 12 atoms in the primitive cell, and ended within 0.03 Å of the higher symmetry of space group R-3m."]}, "run_times": {"this_property": ["r²SCAN+rVV10 single point, 6 runs (12 atoms, 150 k-points): 6 to 12 s each on 16 vCPUs (AMD EPYC), summing to 57 s.", "r²SCAN+rVV10 single point, 3 runs (12 atoms, cell with vacuum): from 13 s (9 k-points) to 30 s (25 k-points) on 4 vCPUs (AMD EPYC), summing to 63 s.", "r²SCAN+rVV10 relaxation in a fixed cell, 3 runs (12 atoms, 25 k-points, cell with vacuum): from 9 s to 10 s (both of those: 4 steps) on 16 vCPUs (AMD EPYC), summing to 29 s.", "r²SCAN+rVV10 single point with band energies, 4 runs (12 atoms, 9 k-points, cell with vacuum): from 14 s (bands at 56 k-points) to 19 s (bands at 52 k-points) on 16 vCPUs (AMD EPYC), summing to 65 s.", "r²SCAN+rVV10 single point with band energies, 2 runs (12 atoms, 9 k-points, bands at 11 k-points, cell with vacuum): 17 to 19 s each on 4 vCPUs (AMD EPYC).", "HSE06 single point with band energies (12 atoms, 36 k-points, bands at 3 k-points, cell with vacuum): 36 s on 32 vCPUs (AMD EPYC).", "HSE06 single point with band energies (12 atoms, 60 k-points, bands at 5 k-points): 37 s on 16 vCPUs (AMD EPYC).", "r²SCAN+rVV10+SOC single point with band energies (12 atoms, 36 k-points, bands at 10 k-points, cell with vacuum): 20 s on 16 vCPUs (AMD EPYC).", "Together these used 81 vCPU-minutes."]}}